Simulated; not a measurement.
{"formula": "LiMnCrF6", "space_group": "P-31c", "property": "Bader charges", "method": {"name": "r²SCAN+U (U = 1.7 eV on Mn and 1 eV on Cr), with Bader's analysis of the density", "program": "our DFT code", "known_error": "In our tests on over 100 crystals, our DFT code's and VASP's mean charges of an element differed by 0.01 e in the median, and by about 0.3 e at most, in perchlorates, where our DFT code's match a calculation with all the electrons."}, "notes": ["A Bader charge is not an oxidation state: in a salt it's usually smaller, and in an alloy it also counts how the atoms share the space.", "Our own script averages the atoms' charges, and gives any maximum of the density on a bond between two like atoms of a non-metal or metalloid to those atoms.", "The remaining notes are on the crystal's structure and ground state.", "In our tests on five chlorides and bromides, the gap in r²SCAN with a U was up to 1.5 eV too narrow. We have tested no fluoride, whose gap may be several eV too narrow.", "r²SCAN+U can choose the wrong magnetic order, or give one to a crystal that really has none."], "caution": "The crystal's structure or ground state is in some doubt; see the notes after the results.", "structure": {"cell": {"a": 5.264, "c": 8.667}, "sites": [["Li", "2b", 0, 0, 0], ["Mn", "2c", "1/3", "2/3", 0.25], ["Cr", "2d", "2/3", "1/3", 0.25], ["F", "12i", 0.0294, 0.3584, 0.6299]], "relaxed_in": "r²SCAN+U (U = 1.7 eV on Mn and 1 eV on Cr)", "starting_structure": "a calculated one from the Alexandria database"}, "values": {"mean_charges_e": {"Li": 0.94, "Mn": 1.65, "Cr": 2.04, "F": -0.77}, "mean_basin_volumes_Å3": {"Li": 3.4, "Mn": 10.1, "Cr": 7.5, "F": 13.8}}, "ground_state": {"method": "r²SCAN+U", "program": "our DFT code", "energy_above_hull_meV_per_atom": 62, "magnetic_order": "ferromagnetic", "kind_of_order_is_decided_in_this_method": false}, "notes_on_the_results": {"notes": ["The remaining notes are on the crystal's structure and ground state.", "The crystal lies 62 meV per atom above another structure of this formula, one built by analogy with a form of LiMnVF₆, in space group P321.", "The magnetic order is undecided, since the lowest states are too close to rank with confidence.", "The gap depends on the order: in r²SCAN+U and on the same k-points, another state, with opposed spins and no net moment, has a gap that is 0.07 eV wider."]}, "run_times": {"this_property": ["Our DFT code, r²SCAN+U single point with Bader charges (18 atoms, 245 k-points, spin-polarised): 12 s on 16 vCPUs (AMD EPYC)."]}}